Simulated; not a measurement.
{"formula": "AgZrF6", "space_group": "P-1", "property": "altermagnetism and spin splitting", "method": {"name": "r²SCAN", "program": "dft", "known_error": "Its classing of a given order agreed with a second analysis for all 137 antiferromagnets in our tests, so it is as sure as the calculated order and structure."}, "notes": ["The remaining notes are on the crystal's structure and ground state.", "r²SCAN can choose the wrong magnetic order, or give one to a crystal that really has none."], "caution": "The crystal's structure or ground state is in some doubt; see the notes after the results.", "structure": {"cell": {"a": 5.294, "b": 5.248, "c": 5.757, "alpha": 64.97, "beta": 88.95, "gamma": 61.38}, "sites": [["Ag", "1a", 0, 0, 0], ["Zr", "1f", 0.5, 0, 0.5], ["F", "2i", 0.139, 0.1198, 0.2611], ["F", "2i", 0.2415, 0.1522, 0.7366], ["F", "2i", 0.4237, 0.4489, 0.2774]], "relaxed_in": "r²SCAN", "starting_structure": "a calculated one from the Alexandria database"}, "values": {"is_altermagnet": false, "largest_spin_moment_within_a_sphere_μB": 0.63}, "ground_state": {"method": "r²SCAN", "program": "dft", "energy_above_hull_meV_per_atom": 70, "magnetic_order": "antiferromagnetic"}, "notes_on_the_results": {"notes": ["In the calculated order, spins are opposed in all of the Ag–Ag pairs at 5.25 Å and in all at 5.29 Å. The real crystal's pattern can be another.", "It isn't an altermagnet, since a translation takes one spin's atoms to the other's, which makes the two spins' bands the same at every k-point. None of the orders that were searched is one.", "The remaining notes are on the crystal's structure and ground state.", "Learned potentials relaxed some other structures of this formula and put them higher, and DFT didn't calculate them, so one may still be lower.", "Without a U, the gap in r²SCAN of a compound with moments on an open d shell can be several times too narrow."]}}